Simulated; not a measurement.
{"formula": "SrAg2Ge2", "space_group": "I4/mmm", "property": "electric field gradients and quadrupole couplings", "method": {"name": "r²SCAN", "program": "dft", "known_error": "In our tests on 74 crystals, 83 quadrupole couplings of various elements lay typically 10% from the measured ones, and within 25% four times in five, though small ones can be far off."}, "notes": ["The gradients are for atoms at rest. Vzz is the tensor's principal value of largest size. A coupling is the size of eQVzz/h, for the isotope's tabulated quadrupole moment Q (Stone, IAEA, INDC(NDS)-0833, 2021)."], "caution": "Some of these results are doubtful; see the notes after them.", "values": {"sites": {"Sr": {"Vzz_1e21_V_per_m2": 1.62, "asymmetry": 0.0, "isotope": "87Sr", "quadrupole_coupling_size_MHz": 11.9, "highest_NQR_line_MHz": 1.99}, "Ag": {"Vzz_1e21_V_per_m2": -0.68, "asymmetry": 0.0}, "Ge": {"Vzz_1e21_V_per_m2": 2.88, "asymmetry": 0.0, "Vzz_axis": "along c (towards a neighbouring Ge)", "isotope": "73Ge", "quadrupole_coupling_size_MHz": 13.6, "highest_NQR_line_MHz": 2.27}}}, "structure": {"cell": {"a": 4.469, "c": 10.767}, "sites": [["Sr", "2a", 0, 0, 0], ["Ag", "4d", 0, 0.5, 0.25], ["Ge", "4e", 0, 0, 0.3861]], "relaxed_in": "r²SCAN", "starting_structure": "a measured one from the Crystallography Open Database"}, "ground_state": {"method": "r²SCAN", "program": "dft", "energy_above_hull_meV_per_atom": 0, "magnetic_order": "none"}, "notes_on_the_results": {"notes": ["By Löwdin's projections, Ge's p orbital along the axis of Vzz holds 0.94 electrons, and the two across it 1.11 each on average. These counts move charge from anions to cations, so they compare only between sites with like neighbours, and to about 0.03 electron. So small an imbalance says little about the gradient.", "At Sr and Ag, a coarser mesh of k-points may change the gradient by up to a quarter, or by 0.04 × 10²¹ V/m² where it is small."]}, "run_times": {"this_property": ["r²SCAN single point with electric field gradients, 2 runs (5 atoms): 10 s (1,600 k-points) and 24 s (3,888 k-points) on 4 vCPUs (AMD EPYC).", "r²SCAN single point (5 atoms, 864 k-points): 14 s on 4 vCPUs (AMD EPYC).", "Together these used 3.2 vCPU-minutes."]}}